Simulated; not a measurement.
{"material": "amorphous SiO₂/largely crystalline HfO₂ with an oxide layer of 75% Pr and 25% Sr", "family": "dipole layers between amorphous silica and largely crystalline hafnia", "design": {"dopant": "Sr", "codopant": "Pr", "share": 75}, "added_cations_1e14_per_cm2": {"Pr": 5.44, "Sr": 1.81}, "method": "Learned potentials made this structure. NEP89 quenched the two films, and PET-MAD relaxed them, and then, with every mass set to 25 u, melted the middle of the stack at 5000 K, held it at 3200 K for 4.5 ps, cooled it to 1400 K in 9 ps and then to 100 K, and relaxed it. r²SCAN in our DFT code at 500 eV (PAW, Γ point, dipole correction) then relaxed it for up to 12 steps, towards 0.12 eV/Å. Atoms tagged 0 stayed where the potentials put them, and those tagged 2 moved as one body. The undoped stacks' and crystalline oxides' values were calculated beforehand in our DFT code, with the same PAW files. A threshold shift is the vacuum step of a blank, which is the same stack with a layer of HfO₂, less this stack's. The learned potential is poor for open 4f shells, so it melted La in place of Pr, and only the DFT relaxation tells the two apart. There Pr is trivalent, with its 4f electrons held in the core, so their levels are left out of the gap.", "check_against_measurements": "This method missed its check: for six elements, differences between mean shifts were 0.32 V off, where 0.25 was allowed and predicting no change gives 0.44. That supports a large change's direction, and not its size. The other quantities are unchecked. No measured shift was compared for Pr. Measured with Sr alone, in other stacks: the most negative of five caps of unknown dose (Kirsch et al., Applied Physics Letters, 2008), whose shifts were 0.25 to 0.6 V in size (Sivasubramani et al., VLSI Symposium 2007).", "limits": "There is no silicon channel, gate metal or fixed charge, and the layer was put at the interface by hand. The potentials have no explicit long-range electrostatics. PET-MAD's energies favour large dipoles more than r²SCAN's do, so it probably exaggerates differences between layers. The slab's free faces can set its gap. The melt's height is fixed by an assumed volume for each oxide, which the added thickness mostly repeats.", "note": "This is one small glass. Its step scatters from glass to glass by 0.6 to 1.2 V, depending on the layer, so only the mean of many is a prediction. A state's shares are as our DFT code divides it among the atoms, and another division would give other shares.", "caution": "Some of these results are doubtful; see the notes after them.", "zero_of_the_shifts": "The blank only adds HfO₂ to HfO₂, which should shift nothing, yet its vacuum step lies 0.26 ± 0.05 V from that of the stack with no layer, for an unknown cause. So the zero of these shifts is unsure by about that much, and those from the blank were mostly more negative than the measured ones.", "threshold_shift_of_all_cells_V": {"mean": -0.801, "standard_error": 0.067, "cells": 128, "mean_from_the_stack_with_no_layer": -0.536}, "r2SCAN": {"vacuum_step_hafnia_less_silica_eV": -0.922, "slab_gap_eV": 4.095, "highest_filled_state_shares": {"Si": 0.02, "O": 0.96, "Hf": 0.0, "Pr": 0.01, "Sr": 0.0}, "lowest_empty_state_shares": {"Si": 0.03, "O": 0.59, "Hf": 0.12, "Pr": 0.23, "Sr": 0.03}, "threshold_shift_V": -0.694, "largest_force_left_eV_per_angstrom": 0.097, "dopants": {"Pr": {"effective_coordination_number": 5.58, "oxygen_bond_angstrom": 2.41, "share_of_its_oxygens_on_Si": 0.4, "share_of_its_oxygens_on_Hf": 0.52}, "Sr": {"effective_coordination_number": 6.12, "oxygen_bond_angstrom": 2.609, "share_of_its_oxygens_on_Si": 0.57, "share_of_its_oxygens_on_Hf": 0.29}}, "Si_O_Si_bridges": 44, "oxygens_on_one_Si": 8, "O_O_bonds": 0}, "structure_from_the_learned_potentials": {"cell_angstrom": [10.5, 10.5, 29.0], "elements": "Si O Si O O O O O O Si O O O O Si Si O Si O Si O O O O Si O Si Si O O Si O O Si Si Si O O O Si O Si O O O Si Si Si Si O O O O O O O O O O O Si Si O O Si O O Si O O O O Hf O O O O O O O O O O O Hf Hf Hf O Hf O O O O O Hf Hf O O Hf O Hf O O O Hf O O O O Hf Hf O O Hf O O O O Hf Hf O O Hf Hf O O Hf O O Hf O O O Hf Hf O O O Hf O Hf O Hf O O O Pr O O O O O O O Sr Pr Pr Pr Sr Pr Pr O O", "tags": "1110101011001010111000011000011000001001101011011110011011100010000111001111212221121112122211122121222212112221222121112112111221111221122122221111111111111111111", "positions_angstrom": [[5.562, 1.194, 12.624], [10.388, 1.071, 10.161], [2.567, 8.884, 11.479], [9.895, 1.526, 6.021], [6.356, 2.537, 12.197], [2.95, 8.216, 5.299], [3.411, 8.96, 12.859], [3.954, 6.67, 8.724], [7.741, 4.608, 12.772], [9.969, 1.208, 11.721], [7.539, 0.433, 5.252], [5.524, 9.154, 5.224], [2.016, 7.305, 11.332], [8.316, 4.594, 7.664], [7.701, 9.881, 11.321], [4.426, 3.384, 8.547], [2.729, 3.269, 12.546], [7.202, 4.685, 8.858], [2.061, 2.292, 10.276], [0.412, 2.685, 6.564], [1.203, 8.597, 7.21], [1.874, 0.763, 8.188], [1.94, 2.366, 6.147], [7.132, 6.198, 9.498], [6.474, 7.215, 10.59], [10.326, 4.081, 5.999], [7.068, 9.426, 5.694], [8.041, 10.284, 8.294], [0.317, 2.795, 8.193], [5.624, 8.3, 9.769], [1.649, 2.573, 13.69], [9.375, 7.399, 7.244], [2.1, 6.208, 6.793], [9.219, 7.242, 5.627], [4.06, 9.236, 5.953], [2.875, 1.327, 6.998], [0.584, 1.543, 12.885], [3.12, 4.274, 8.218], [8.546, 5.795, 5.302], [7.668, 3.395, 11.724], [6.413, 10.338, 12.192], [1.636, 7.568, 6.02], [7.709, 8.249, 11.186], [5.764, 4.244, 8.193], [7.537, 3.76, 10.143], [3.349, 2.504, 11.197], [8.265, 1.59, 6.129], [4.22, 8.269, 8.978], [0.771, 6.79, 10.385], [4.417, 3.206, 10.184], [7.612, 10.41, 9.819], [0.289, 7.352, 5.094], [3.415, 0.221, 5.954], [10.387, 5.96, 11.419], [3.22, 9.072, 9.971], [9.588, 9.929, 7.958], [5.947, 6.564, 11.941], [4.142, 1.225, 11.81], [9.051, 10.376, 12.077], [7.849, 1.303, 7.708], [10.303, 8.498, 8.008], [2.657, 5.803, 8.268], [1.417, 5.827, 9.276], [7.112, 9.356, 7.326], [8.732, 4.411, 6.12], [4.313, 8.902, 7.504], [8.168, 8.371, 5.092], [1.012, 1.716, 9.198], [1.276, 9.773, 11.8], [0.012, 7.989, 9.552], [4.19, 2.051, 7.644], [7.878, 3.098, 5.628], [4.346, 9.726, 18.522], [9.347, 6.008, 18.058], [0.789, 5.928, 20.27], [2.486, 0.316, 18.352], [0.773, 4.231, 23.906], [2.602, 5.566, 18.302], [4.275, 4.232, 23.907], [0.774, 9.48, 23.907], [9.526, 1.822, 21.897], [4.336, 0.599, 20.194], [0.842, 3.069, 19.495], [7.775, 9.479, 23.906], [9.729, 7.087, 19.746], [4.373, 4.453, 18.471], [5.864, 7.175, 19.831], [4.276, 9.48, 23.907], [2.576, 7.073, 19.725], [6.026, 9.797, 22.087], [6.023, 1.824, 21.898], [9.526, 9.797, 22.086], [7.808, 6.167, 20.204], [3.281, 7.989, 17.888], [3.193, 6.574, 16.454], [2.524, 8.33, 23.478], [4.272, 7.04, 23.844], [2.406, 1.494, 14.638], [9.526, 3.08, 23.48], [4.304, 4.848, 16.361], [4.275, 5.665, 22.377], [7.777, 4.23, 23.908], [7.777, 7.038, 23.847], [4.276, 1.79, 23.854], [7.734, 4.624, 18.657], [2.525, 4.549, 22.088], [4.181, 8.359, 20.127], [6.026, 5.875, 18.303], [9.526, 4.544, 22.084], [6.025, 3.08, 23.48], [9.526, 8.329, 23.478], [7.731, 0.692, 20.144], [0.775, 7.038, 23.851], [4.276, 0.418, 22.381], [2.519, 7.076, 21.893], [4.298, 5.806, 20.215], [0.776, 1.789, 23.853], [7.748, 9.508, 16.276], [6.033, 1.999, 19.789], [0.588, 9.963, 18.378], [2.527, 1.827, 21.899], [0.557, 9.395, 16.468], [9.537, 2.112, 19.716], [2.525, 3.082, 23.482], [0.698, 0.652, 20.231], [0.968, 8.315, 19.488], [2.53, 1.923, 19.695], [6.026, 4.547, 22.089], [6.026, 7.073, 21.895], [7.702, 10.14, 18.12], [7.775, 3.306, 20.159], [9.512, 0.767, 18.17], [5.897, 0.76, 18.124], [7.776, 0.415, 22.38], [0.775, 5.667, 22.377], [8.967, 2.46, 11.844], [2.976, 2.919, 17.856], [7.775, 1.788, 23.849], [0.777, 0.417, 22.38], [6.132, 3.353, 18.151], [7.777, 5.664, 22.378], [9.528, 7.072, 21.895], [6.025, 8.33, 23.477], [2.526, 9.801, 22.09], [4.272, 3.115, 20.018], [10.368, 7.773, 14.032], [1.473, 9.764, 14.113], [4.315, 9.981, 16.447], [1.018, 3.782, 14.505], [9.177, 3.388, 18.011], [7.307, 6.86, 14.692], [5.394, 1.099, 14.205], [6.283, 8.762, 18.709], [9.145, 8.722, 18.638], [1.611, 5.953, 13.496], [4.238, 1.672, 16.181], [0.787, 4.222, 17.35], [9.344, 7.789, 16.169], [5.629, 9.072, 14.652], [8.725, 6.737, 12.767], [5.713, 5.471, 14.129], [4.059, 6.978, 14.706], [1.351, 6.21, 15.974]]}, "structure_after_r2SCAN": {"cell_angstrom": [10.5, 10.5, 29.0], "elements": "Si O Si O O O O O O Si O O O O Si Si O Si O Si O O O O Si O Si Si O O Si O O Si Si Si O O O Si O Si O O O Si Si Si Si O O O O O O O O O O O Si Si O O Si O O Si O O O O Hf O O O O O O O O O O O Hf Hf Hf O Hf O O O O O Hf Hf O O Hf O Hf O O O Hf O O O O Hf Hf O O Hf O O O O Hf Hf O O Hf Hf O O Hf O O Hf O O O Hf Hf O O O Hf O Hf O Hf O O O Pr O O O O O O O Sr Pr Pr Pr Sr Pr Pr O O", "tags": "1110101011001010111000011000011000001001101011011110011011100010000111001111212221121112122211122121222212112221222121112112111221111221122122221111111111111111111", "positions_angstrom": [[5.584, 0.938, 12.38], [10.403, 0.941, 10.085], [2.482, 8.813, 11.396], [9.895, 1.526, 6.021], [6.518, 2.088, 11.772], [2.95, 8.216, 5.299], [3.323, 8.883, 12.779], [3.954, 6.67, 8.724], [7.6, 4.29, 12.634], [10.055, 1.022, 11.666], [7.539, 0.433, 5.252], [5.524, 9.154, 5.224], [1.958, 7.229, 11.263], [8.316, 4.594, 7.664], [7.738, 9.732, 11.269], [4.426, 3.384, 8.547], [2.809, 3.026, 12.568], [7.217, 4.617, 8.843], [2.018, 2.282, 10.277], [0.412, 2.685, 6.564], [1.203, 8.597, 7.21], [1.874, 0.763, 8.188], [1.94, 2.366, 6.147], [7.134, 6.094, 9.531], [6.492, 7.17, 10.554], [10.326, 4.081, 5.999], [7.068, 9.426, 5.694], [8.041, 10.284, 8.294], [0.317, 2.795, 8.193], [5.651, 8.26, 9.736], [1.731, 2.286, 13.675], [9.375, 7.399, 7.244], [2.1, 6.208, 6.793], [9.219, 7.242, 5.627], [4.06, 9.236, 5.953], [2.875, 1.327, 6.998], [0.633, 1.329, 12.867], [3.12, 4.274, 8.218], [8.546, 5.795, 5.302], [7.747, 3.118, 11.55], [6.36, 9.998, 12.089], [1.636, 7.568, 6.02], [7.823, 8.116, 11.062], [5.764, 4.244, 8.193], [7.648, 3.604, 10.009], [3.359, 2.365, 11.14], [8.265, 1.59, 6.129], [4.233, 8.256, 8.967], [0.706, 6.72, 10.327], [4.398, 3.187, 10.186], [7.612, 10.374, 9.816], [0.289, 7.352, 5.094], [3.415, 0.221, 5.954], [10.347, 5.783, 11.282], [3.211, 9.033, 9.938], [9.588, 9.929, 7.958], [6.009, 6.577, 11.95], [4.159, 1.02, 11.572], [9.032, 10.284, 12.058], [7.849, 1.303, 7.708], [10.303, 8.498, 8.008], [2.657, 5.803, 8.268], [1.383, 5.798, 9.211], [7.112, 9.356, 7.326], [8.732, 4.411, 6.12], [4.313, 8.902, 7.504], [8.168, 8.371, 5.092], [0.992, 1.695, 9.181], [1.175, 9.686, 11.651], [-0.02, 7.96, 9.536], [4.19, 2.051, 7.644], [7.878, 3.098, 5.628], [4.441, 9.271, 18.153], [9.453, 5.54, 17.665], [0.886, 5.459, 19.863], [2.587, -0.11, 17.994], [0.874, 3.77, 23.502], [2.691, 5.143, 17.922], [4.376, 3.77, 23.502], [0.875, 9.019, 23.502], [9.627, 1.361, 21.492], [4.445, 0.151, 19.805], [0.921, 2.618, 19.126], [7.875, 9.018, 23.501], [9.823, 6.618, 19.364], [4.454, 4.029, 18.102], [5.972, 6.721, 19.431], [4.377, 9.019, 23.502], [2.659, 6.634, 19.354], [6.126, 9.336, 21.682], [6.124, 1.363, 21.493], [9.627, 9.336, 21.681], [7.904, 5.692, 19.798], [3.298, 7.59, 17.528], [3.19, 6.184, 16.118], [2.625, 7.868, 23.073], [4.372, 6.578, 23.44], [2.458, 1.17, 14.581], [9.626, 2.619, 23.075], [4.377, 4.452, 15.964], [4.376, 5.204, 21.972], [7.878, 3.769, 23.503], [7.878, 6.577, 23.442], [4.377, 1.329, 23.449], [7.819, 4.159, 18.243], [2.625, 4.088, 21.684], [4.283, 7.896, 19.737], [6.113, 5.43, 17.899], [9.627, 4.083, 21.68], [6.126, 2.618, 23.076], [9.627, 7.868, 23.073], [7.826, 0.247, 19.753], [0.876, 6.577, 23.446], [4.377, -0.043, 21.976], [2.62, 6.614, 21.488], [4.397, 5.357, 19.815], [0.877, 1.328, 23.448], [7.858, 9.12, 15.901], [6.126, 1.55, 19.4], [0.686, 9.512, 18.064], [2.628, 1.366, 21.494], [0.639, 8.958, 16.174], [9.622, 1.666, 19.317], [2.626, 2.62, 23.077], [0.792, 0.211, 19.85], [1.045, 7.864, 19.169], [2.613, 1.496, 19.309], [6.127, 4.086, 21.684], [6.127, 6.612, 21.49], [7.8, 9.693, 17.732], [7.847, 2.862, 19.752], [9.616, 0.309, 17.795], [5.991, 0.315, 17.741], [7.877, -0.046, 21.975], [0.875, 5.206, 21.972], [9.146, 2.365, 11.768], [3.044, 2.529, 17.495], [7.876, 1.327, 23.444], [0.877, -0.044, 21.976], [6.191, 2.894, 17.722], [7.878, 5.203, 21.973], [9.629, 6.611, 21.49], [6.126, 7.869, 23.072], [2.627, 9.34, 21.685], [4.376, 2.676, 19.632], [10.318, 7.446, 13.765], [1.384, 9.545, 14.024], [4.394, 9.526, 16.094], [1.068, 3.465, 14.505], [9.251, 2.919, 17.611], [7.412, 6.403, 14.632], [5.441, 1.02, 13.953], [6.378, 8.313, 18.328], [9.228, 8.262, 18.284], [1.572, 5.659, 13.253], [4.41, 1.273, 15.972], [0.855, 3.821, 16.995], [9.378, 7.319, 15.895], [5.524, 8.653, 14.218], [8.604, 6.442, 12.595], [5.729, 5.076, 14.026], [3.988, 6.582, 14.341], [1.334, 5.904, 15.697]]}, "notes_on_the_results": {"known_limit": "Where our DFT code holds a lanthanide's 4f shell in the core, it uses pslibrary's PAW files with an added f projector. That projector was set by agreement with VASP, so a repeat in VASP isn't wholly independent. "}, "run_times": ["melt and quench of 2 cells with the learned potential PET-MAD, 64 runs (163 atoms): 2,326 to 5,967 s each on 4 vCPUs (AMD EPYC, Intel Xeon).", "r²SCAN relaxation in our DFT code, 128 runs (163 atoms): 181 to 1,067 s each on 16 vCPUs (AMD EPYC, Intel Xeon).", "HSE06 single point in our DFT code, 4 runs (163 atoms): 485 to 1,467 s each on 16 vCPUs (AMD EPYC, Intel Xeon)."]}